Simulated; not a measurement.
{"formula": "RbSiSe3", "space_group": "P-1", "property": "orbital make-up of the electronic states", "method": {"name": "r²SCAN+rVV10, with Löwdin's projections of the states", "program": "our DFT code", "known_error": "In our tests on 61 crystals, our DFT code and VASP agreed within 0.05 eV on a centre and 1 point on a share nine times in ten, but another choice of orbitals often changes a share by 10 to 60% of itself, and typically moves a centre by 0.1 eV, or by 0.3 for an early metal's d and 0.7 for a metal's p."}, "notes": ["Our DFT code projects the states on free atoms' orbitals, made orthogonal by Löwdin's method, and our own script averages over energy, so counts and shares are approximate.", "A shell's centre is the mean energy of the middle 80% of its filled states, over all its element's atoms, and its marks are the means around their 10% and 90% points. Its count includes its share of the bonds, so a formally empty shell has one too.", "Energies are from the valence-band top, and states are counted down to −17 eV. A shell may have gaps between its marks, so its centre is a mean and needn't be a level. Weight in a distant band can pull a mark far out, and the centre too.", "The shares of the highest filled and the lowest empty state are means over any states that are degenerate with them. Those within 0.3 eV can differ, since a flatter band nearby can outweigh that state.", "The rest of the states lies in shells that aren't named, such as most elements' outer s, or in no orbital, as between the atoms. Most metals' empty p shells aren't projected on, so their neighbours' counts and shares take in part of that weight.", "These states are calculated without spin–orbit coupling, which would split Rb 4p and Se 4p.", "The remaining notes are on the crystal's structure and ground state.", "The gap in r²SCAN+rVV10 is typically 20 to 30% too narrow, by our tests."], "structure": {"cell": {"a": 6.773, "b": 7.249, "c": 7.265, "alpha": 103.9, "beta": 100.78, "gamma": 114.94}, "sites": [["Rb", "2i", 0.2241, 0.3391, 0.1812], ["Si", "2i", 0.1468, 0.8871, 0.4395], ["Se", "2i", 0.1928, 0.6613, 0.6013], ["Se", "2i", 0.2427, 0.2155, 0.678], ["Se", "2i", 0.3013, 0.8962, 0.1989]], "relaxed_in": "r²SCAN+rVV10", "starting_structure": "a calculated one from the Alexandria database"}, "values": {"filled_shells": {"Rb 4p": {"electrons_per_atom": 6.0, "centre_eV": -10.42, "lower_mark_eV": -10.5, "upper_mark_eV": -10.3}, "Si 3p": {"electrons_per_atom": 2.3, "centre_eV": null, "lower_mark_eV": null, "upper_mark_eV": -2.2}, "Se 4p": {"electrons_per_atom": 4.5, "centre_eV": -2.18, "lower_mark_eV": -5.5, "upper_mark_eV": -0.4}}, "shares_within_0.3_eV_of_the_valence_band_top_percent": {"Se 4p": 96, "Si 3p": 1, "the rest": 3}, "shares_within_0.3_eV_of_the_conduction_band_bottom_percent": {"Se 4p": 64, "Si 3p": 18, "the rest": 18}, "shares_of_the_highest_filled_state_percent": {"Se 4p": 96, "Si 3p": 1, "the rest": 3}, "shares_of_the_lowest_empty_state_percent": {"Se 4p": 58, "Si 3p": 18, "the rest": 24}}, "ground_state": {"method": "r²SCAN+rVV10", "program": "our DFT code", "energy_above_hull_meV_per_atom": 35, "magnetic_order": "none"}, "notes_on_the_results": {"notes": ["Part of Si 3p lies far down, among the s bands, which pull its lower mark down to −13.1 eV, and can pull its centre too, which comes out at −5.77 eV, so neither is given as a value.", "The highest energy at which Rb 4p holds most of the states is −10.27 eV, and the next band begins 2.75 eV above that."]}, "run_times": {"this_property": ["Our DFT code, r²SCAN+rVV10 single point with density of states (10 atoms, 80 k-points, 810-point k-mesh for the density of states): 1.8 min on 16 vCPUs (Intel Xeon)."]}}